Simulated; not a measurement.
{"material": "amorphous Sn₅₄Ge₂₃In₂₃ oxide", "family": "amorphous oxide semiconductors", "design": {"base": "Sn", "second": "In", "second_percent": 23, "third": "Ge", "third_percent": 23, "fourth": null, "fourth_percent": 0}, "nominal_atomic_percent": {"Ge": 7.97, "In": 7.97, "O": 65.34, "Sn": 18.72}, "method": "One cell of this glass, which learned potentials quenched from the melt and DFT then relaxed. One cell's values scatter about the glass's. Springs kept the hot anions from pairing. So fast a quench leaves more disorder than a real glass has, and the composition may really crystallise or unmix. VASP then calculated the cells in r²SCAN+rVV10 at one k-point, without spin. A cell counts as relaxed if no force is over 0.15 eV/Å. A learned potential proposes how the ions follow a strain or a field, and directions in which it slides are pinned. That can leave one cell's modulus a fifth too high. The moduli are Voigt's averages, an upper bound. Neighbours are counted within 1.32 times the cation's usual distance to its three nearest anions, and their means are over the cations. The mean bond length averages each kind of bond's median. The formation energy is from the elements' crystals and molecules, whose runs had their own cutoff and k-meshes, with no correction. The electrons' responses are plain r²SCAN's. The spectrum is of independent electrons on a finer mesh, with the empty bands raised by HSE06's shift. Tauc's line is fitted where α is 30,000 to 200,000 per cm, and no gap is given where it ends well below the cells' lowest transitions. The index is at 633 nm, from ε∞ in a finite field, with that spectrum's dispersion.", "check_against_measurements": {"summary": "Against measurements on dense films and bulk glasses of oxides and oxynitrides, this method's mean error, and its root-mean-square error in a change, were: density 1% low and 5% (45 cases); Young's modulus 18% low and 21% (29 cases); index 1% high and 3% (34 cases); dielectric constant κ 3% low and 37% (76 cases); Tauc gap 13% low and 23% (31 cases, and 1 with no value). Over amorphous materials of all sorts, they were 1% high and 2% for 50 bond lengths, and 1% high and 13% for 53 coordination numbers. No formation energy or thermal conductivity was compared.", "properties": {"density": {"bar": "met", "least_change_taken_as_resolved": "12%"}, "Young's modulus": {"bar": "missed, with an error in a change of 21% (23% among films), against a bar of 11% and 64% for predicting no change", "least_change_taken_as_resolved": "26%"}, "refractive index": {"bar": "missed, with an error in a change of 4.1% among films, against a bar of 3.5% and 19% for predicting no change", "least_change_taken_as_resolved": "7%"}, "dielectric constant κ": {"bar": "missed, with an error in a change of 37% (45% among films), against a bar of 15% and 90% for predicting no change", "least_change_taken_as_resolved": "57%"}, "mean bond length": {"bar": "missed, with an error in a change of 2.7% among films, against a bar of 2% and 22% for predicting no change", "least_change_taken_as_resolved": "4%"}, "mean coordination number": {"bar": "missed, with an error in a change of 13% (15% among films), against a bar of 10% and 69% for predicting no change", "least_change_taken_as_resolved": "17%"}}}, "atoms_in_the_cell": {"Ge": 8, "In": 8, "O": 66, "Sn": 19}, "density_g_per_cm3": 5.986, "youngs_modulus_gpa": 94.136, "mean_coordination": 5.4, "mean_bond_length_angstrom": 2.031, "formation_energy_ev_per_atom": -1.727, "bulk_modulus_gpa": 81.57, "shear_modulus_gpa": 35.994, "failures": [], "structure_from_the_learned_potential": {"cubic_cell_side_angstrom": 11.009, "positions_angstrom": {"Ge": [[4.243, 10.05, 9.378], [8.446, 10.231, 8.357], [3.846, 0.129, 5.483], [7.389, 1.395, 5.88], [9.53, 8.825, 3.56], [6.18, 7.718, 8.253], [2.904, 2.199, 8.074], [6.107, 6.012, 2.123]], "In": [[1.567, 8.198, 4.507], [7.992, 0.948, 2.795], [10.969, 6.391, 7.083], [10.703, 2.318, 6.814], [0.81, 10.383, 7.524], [5.211, 6.777, 4.949], [4.041, 3.18, 5.224], [8.498, 6.569, 10.278]], "O": [[8.11, 0.222, 9.755], [5.474, 0.155, 8.836], [6.349, 3.585, 8.218], [6.815, 6.224, 8.977], [3.357, 7.709, 5.443], [4.473, 6.285, 2.948], [3.609, 2.153, 9.646], [1.842, 7.681, 10.599], [7.206, 0.242, 4.54], [1.004, 8.436, 6.759], [3.944, 9.753, 2.664], [8.464, 9.735, 2.475], [2.221, 10.467, 5.303], [1.684, 0.7, 2.53], [9.448, 2.852, 8.408], [4.576, 6.793, 7.687], [8.016, 5.152, 6.234], [6.13, 7.452, 1.169], [2.834, 4.917, 0.757], [2.72, 4.552, 4.308], [0.979, 4.18, 9.493], [8.797, 8.702, 5.118], [10.859, 6.014, 0.414], [8.896, 0.927, 0.935], [9.516, 8.191, 10.905], [5.012, 8.487, 9.372], [10.126, 10.011, 8.613], [1.789, 7.454, 2.489], [6.229, 2.464, 10.923], [9.701, 3.461, 1.125], [6.247, 2.647, 5.428], [4.026, 1.289, 4.143], [4.221, 10.659, 0.054], [5.086, 4.913, 5.831], [10.146, 1.168, 3.213], [0.025, 4.334, 6.547], [10.908, 9.997, 0.934], [3.179, 3.737, 7.24], [9.529, 5.988, 8.481], [10.637, 0.329, 6.088], [6.447, 7.805, 6.461], [0.806, 4.699, 2.666], [5.975, 0.399, 1.891], [3.836, 1.397, 6.728], [1.338, 1.432, 7.967], [8.056, 5.645, 1.374], [10.048, 7.444, 2.569], [3.97, 4.967, 9.637], [1.071, 2.418, 5.032], [6.791, 5.66, 3.734], [2.842, 9.713, 8.313], [1.849, 6.346, 8.145], [8.43, 4.351, 10.148], [0.384, 1.717, 10.682], [6.184, 8.442, 3.808], [0.545, 6.433, 5.059], [7.459, 2.981, 2.83], [3.753, 2.487, 1.595], [9.605, 4.573, 3.922], [7.701, 8.674, 8.587], [8.778, 2.414, 5.631], [5.751, 4.618, 1.066], [7.638, 10.949, 6.927], [6.873, 9.677, 0.299], [0.126, 9.563, 3.83], [5.071, 10.057, 5.961]], "Sn": [[10.372, 3.343, 10.166], [0.402, 7.958, 0.934], [0.646, 4.403, 4.67], [6.925, 9.416, 5.386], [8.135, 4.486, 8.068], [4.85, 4.799, 7.839], [0.672, 0.541, 4.375], [7.751, 4.077, 4.621], [6.212, 0.499, 10.678], [2.634, 5.611, 2.58], [9.978, 5.334, 2.106], [4.271, 3.513, 0.017], [8.881, 9.984, 0.367], [11.001, 1.005, 1.407], [1.98, 5.752, 10.089], [2.882, 7.849, 7.389], [3.761, 0.64, 2.156], [7.584, 3.64, 0.89], [5.757, 9.231, 1.993]]}}, "structure_relaxed_by_dft": {"cubic_cell_side_angstrom": 11.01, "positions_angstrom": {"Ge": [[4.234, 10.032, 9.386], [8.441, 10.256, 8.358], [3.84, 0.113, 5.497], [7.378, 1.397, 5.87], [9.517, 8.83, 3.558], [6.192, 7.719, 8.264], [2.906, 2.192, 8.085], [6.125, 6.018, 2.125]], "In": [[1.561, 8.198, 4.502], [7.989, 0.952, 2.796], [10.966, 6.377, 7.08], [10.702, 2.315, 6.814], [0.809, 10.372, 7.517], [5.218, 6.781, 4.944], [4.038, 3.174, 5.22], [8.527, 6.562, 10.296]], "O": [[8.083, 0.258, 9.746], [5.451, 0.152, 8.825], [6.349, 3.581, 8.201], [6.842, 6.226, 8.99], [3.353, 7.696, 5.433], [4.477, 6.3, 2.936], [3.616, 2.165, 9.662], [1.839, 7.666, 10.602], [7.181, 0.237, 4.533], [0.99, 8.421, 6.757], [3.966, 9.744, 2.667], [8.452, 9.736, 2.458], [2.21, 10.452, 5.309], [1.691, 0.685, 2.528], [9.455, 2.855, 8.413], [4.584, 6.796, 7.695], [8.04, 5.158, 6.246], [6.166, 7.467, 1.176], [2.833, 4.918, 0.76], [2.729, 4.553, 4.301], [0.988, 4.176, 9.501], [8.794, 8.72, 5.124], [10.81, 6.025, 0.407], [8.905, 0.944, 0.928], [9.517, 8.215, 10.883], [5.028, 8.478, 9.4], [10.127, 10.068, 8.632], [1.771, 7.462, 2.475], [6.223, 2.474, 10.921], [9.71, 3.466, 1.134], [6.24, 2.654, 5.407], [4.025, 1.272, 4.15], [4.191, 10.668, 0.053], [5.079, 4.917, 5.822], [10.144, 1.16, 3.214], [0.051, 4.326, 6.55], [10.915, 10.005, 0.925], [3.179, 3.731, 7.237], [9.547, 5.974, 8.499], [10.634, 0.326, 6.082], [6.46, 7.802, 6.469], [0.81, 4.708, 2.655], [5.978, 0.415, 1.89], [3.831, 1.389, 6.733], [1.337, 1.419, 7.966], [8.052, 5.641, 1.392], [10.032, 7.443, 2.568], [3.983, 4.968, 9.636], [1.089, 2.411, 5.016], [6.794, 5.665, 3.749], [2.844, 9.69, 8.304], [1.854, 6.332, 8.138], [8.417, 4.336, 10.157], [0.406, 1.731, 10.691], [6.199, 8.454, 3.814], [0.542, 6.43, 5.046], [7.463, 2.988, 2.837], [3.752, 2.489, 1.607], [9.612, 4.553, 3.928], [7.709, 8.69, 8.584], [8.775, 2.412, 5.631], [5.752, 4.615, 1.08], [7.62, 10.953, 6.922], [6.87, 9.696, 0.286], [0.116, 9.565, 3.828], [5.058, 10.029, 5.981]], "Sn": [[10.376, 3.347, 10.171], [0.385, 7.964, 0.924], [0.657, 4.398, 4.665], [6.922, 9.417, 5.403], [8.13, 4.49, 8.079], [4.848, 4.797, 7.827], [0.674, 0.536, 4.371], [7.755, 4.084, 4.633], [6.187, 0.51, 10.666], [2.637, 5.626, 2.579], [9.975, 5.337, 2.122], [4.28, 3.522, 0.033], [8.876, 10.007, 0.349], [11.006, 1.008, 1.409], [2.005, 5.743, 10.078], [2.882, 7.836, 7.374], [3.77, 0.635, 2.162], [7.587, 3.634, 0.899], [5.79, 9.242, 2.0]]}}, "run_times": ["melt and quench on the learned potential PET-MAD-S 1.6 (with VASP's single points, to correct its pressure), 6 runs (98 to 101 atoms): 3,493 to 8,827 s each on 16 vCPUs (AMD EPYC, Intel Xeon).", "r²SCAN+rVV10 relaxation in VASP, 6 runs (98 to 101 atoms): 846 to 5,025 s each on 16 vCPUs (AMD EPYC, Intel Xeon).", "r²SCAN response to a field in VASP, 4 runs (98 to 101 atoms): 2,070 to 3,827 s each on 16 vCPUs (AMD EPYC, Intel Xeon).", "r²SCAN+rVV10 force constants in VASP, 4 runs (98 to 101 atoms): 1,420 to 2,307 s each on 16 vCPUs (AMD EPYC).", "r²SCAN+rVV10 elastic constants in VASP, 6 runs (98 to 101 atoms): 2,040 to 3,822 s each on 16 vCPUs (AMD EPYC, Intel Xeon).", "HSE06 levels in VASP, 4 runs (98 to 101 atoms): 319 to 488 s each on 16 vCPUs (AMD EPYC, Intel Xeon).", "r²SCAN optical spectrum in VASP, 4 runs (98 to 101 atoms): 1,947 to 2,389 s each on 16 vCPUs (AMD EPYC, Intel Xeon)."]}